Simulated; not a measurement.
{"formula": "YSc4Mg15", "space_group": "P4/mmm", "property": "orbital make-up of the electronic states", "method": {"name": "r²SCAN, with Löwdin's projections of the states", "program": "our DFT code", "known_error": "In our tests on 61 crystals, our DFT code and VASP agreed within 0.05 eV on a centre and 1 point on a share nine times in ten, but another choice of orbitals often changes a share by 10 to 60% of itself, and typically moves a centre by 0.1 eV, or by 0.3 for an early metal's d and 0.7 for a metal's p."}, "notes": ["Our DFT code projects the states on free atoms' orbitals, made orthogonal by Löwdin's method, and our own script averages over energy, so counts and shares are approximate.", "A shell's centre is the mean energy of the middle 80% of its filled states, over all its element's atoms, and its marks are the means around their 10% and 90% points. Its count includes its share of the bonds, so a formally empty shell has one too.", "Energies are from the Fermi level, and states are counted down to −17 eV. A shell may have gaps between its marks, so its centre is a mean and needn't be a level. Weight in a distant band can pull a mark far out, and the centre too.", "Densities of states are of both spins, and are converged to about 5%, except beside narrow peaks and in dips. Those at the Fermi level are averaged over about 0.1 eV, so beside a steep edge they take in its tail.", "The rest of the states lies in shells that aren't named, such as most elements' outer s, or in no orbital, as between the atoms. Most metals' empty p shells aren't projected on, so their neighbours' counts and shares take in part of that weight.", "The d shells of Y and Sc are wide enough to take in part of the neighbours' states, so their weight in the filled states and at the Fermi level can be too high."], "caution": "The crystal's structure or ground state is in some doubt; see the notes after the results.", "values": {"filled_shells": {"Y 4d": {"electrons_per_atom": 3.0, "centre_eV": -1.01, "lower_mark_eV": -2.9, "upper_mark_eV": -0.1}, "Sc 3d": {"electrons_per_atom": 2.3, "centre_eV": -0.81, "lower_mark_eV": -2.5, "upper_mark_eV": -0.1}}, "states_at_the_fermi_level_per_eV_per_atom": 0.86, "mean_states_per_eV_per_atom_in_ranges_from_the_fermi_level": {"−1.5 to 0 eV": 0.64, "−0.3 to 0 eV": 0.89, "0 to 0.3 eV": 0.54, "0 to 1.5 eV": 0.56}, "shares_at_the_fermi_level_percent": {"Sc 3d": 53, "Y 4d": 13, "the rest": 35}, "states_at_the_fermi_level_per_eV_per_atom_of_its_element": {"Y 4d": 2.17, "Sc 3d": 2.27}}, "structure": {"cell": {"a": 4.582, "c": 22.285}, "sites": [["Y", "1a", 0, 0, 0], ["Sc", "2g", 0, 0, 0.2054], ["Sc", "2g", 0, 0, 0.4022], ["Mg", "1c", 0.5, 0.5, 0], ["Mg", "2e", 0, 0.5, 0.5], ["Mg", "2h", 0.5, 0.5, 0.2056], ["Mg", "2h", 0.5, 0.5, 0.4019], ["Mg", "4i", 0, 0.5, 0.1061], ["Mg", "4i", 0, 0.5, 0.3038]], "relaxed_in": "r²SCAN", "starting_structure": "a calculated one from the Alexandria database"}, "ground_state": {"method": "r²SCAN", "program": "our DFT code", "energy_above_hull_meV_per_atom": 8, "magnetic_order": "antiferromagnetic"}, "notes_on_the_results": {"notes": ["Within 1.5 eV of the Fermi level the density of states, per eV and atom and averaged over about 0.1 eV, is highest (0.91) at −0.15 eV. It stays above half of that from −1.38 to +0.18 eV. Within 1.5 eV of the Fermi level it is lowest (0.34) at +0.30 eV.", "The remaining notes are on the crystal's structure and ground state.", "Only some starts reach its moments, and DFT often gives such a metal moments that the real one lacks, so this one's may not be real."]}, "run_times": {"this_property": ["Our DFT code, r²SCAN single point with density of states (40 atoms, 6×6×6 k-mesh, 10×10×10 k-mesh for the density of states, spin-polarised): 6.4 min on 16 vCPUs (AMD EPYC)."]}}